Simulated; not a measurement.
{"formula": "Mg12PtIn3", "space_group": "P4/mmm", "property": "Bader charges", "method": {"name": "r²SCAN, with Bader's analysis of the density", "program": "our DFT code", "known_error": "In our tests on over 100 crystals, our DFT code's and VASP's mean charges of an element differed by 0.01 e in the median, and by about 0.3 e at most, in perchlorates, where our DFT code's match a calculation with all the electrons."}, "notes": ["Sites are numbered by element in the order of the structure's list, and are given only where an element's atoms differ by 0.05 e or more.", "A Bader charge is not an oxidation state: in a salt it's usually smaller, and in an alloy it also counts how the atoms share the space.", "Our own script averages the atoms' charges, and gives any maximum of the density on a bond between two like atoms of a non-metal or metalloid to those atoms.", "Electrons between the atoms, as in an electride, count as an atom's unless the density has a maximum there.", "The values leave out spin–orbit coupling."], "structure": {"cell": {"a": 4.399, "c": 17.34}, "sites": [["Mg", "1a", 0, 0, 0], ["Mg", "1b", 0, 0, 0.5], ["Mg", "2g", 0, 0, 0.2385], ["Mg", "4i", 0, 0.5, 0.1073], ["Mg", "4i", 0, 0.5, 0.3694], ["Pt", "1c", 0.5, 0.5, 0], ["In", "1d", 0.5, 0.5, 0.5], ["In", "2h", 0.5, 0.5, 0.2401]], "relaxed_in": "r²SCAN", "starting_structure": "a calculated one from the Alexandria database"}, "values": {"mean_charges_e": {"Mg": 1.22, "Pt": -5.11, "In": -3.17}, "charges_of_unlike_sites_e": {"Mg1": 1.24, "Mg2": 1.22, "Mg3": 1.06, "Mg4": 1.39, "Mg5": 1.11, "In1": -3.41, "In2": -3.05}, "mean_basin_volumes_Å3": {"Mg": 9.8, "Pt": 58.6, "In": 53.2}}, "ground_state": {"method": "r²SCAN", "program": "our DFT code", "energy_above_hull_meV_per_atom": 37, "magnetic_order": "none"}, "run_times": {"this_property": ["Our DFT code, r²SCAN single point with Bader charges (16 atoms, 256 k-points): 63 s on 4 vCPUs (AMD EPYC)."]}}